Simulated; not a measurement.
{"formula": "LaTbS3", "space_group": "Pnma", "property": "refractive index and optical absorption", "method": {"name": "r²SCAN by independent particles, moved to HSE06's gap, without excitons, local fields, phonons or spin–orbit coupling", "program": "our DFT code", "known_error": "We have no test with 4f electrons held in the core, and in our tests on 54 other crystals with direct gaps over 1.2 eV, it missed the refractive index measured below the gap by 3% on average."}, "notes": ["The 4f electrons of Tb are held in the core, so every transition from or to them is missing, and the real crystal can absorb light below these onsets. r²SCAN misplaces the f levels of La, so the transitions from or to them are unreliable.", "The onsets share the error of HSE06's gap. In our tests on six semiconductors with 4f electrons in the core, HSE06's gap was narrower than the measured one, mostly an edge of absorption, by 0.35 eV on average and by up to 0.6.", "The remaining notes are on the crystal's structure and ground state.", "Tb is calculated as trivalent, with its 4f electrons held in the core, so their moment and levels are left out. Its PAW file is pslibrary's, regenerated with an added f projector that was set by agreement with VASP.", "The gap in r²SCAN is typically 20 to 30% too narrow, by our tests."], "caution": "Some of these results are doubtful; see the notes after them.", "structure": {"cell": {"a": 7.482, "b": 4.064, "c": 15.5}, "sites": [["La", "4c", 0.1427, 0.25, 0.2002], ["Tb", "4c", 0.2698, 0.25, 0.9563], ["S", "4c", 0.0126, 0.25, 0.3962], ["S", "4c", 0.1516, 0.25, 0.7847], ["S", "4c", 0.373, 0.25, 0.5606]], "relaxed_in": "r²SCAN", "starting_structure": "a calculated one from the Alexandria database"}, "values": {"refractive_index_at_long_wavelengths": 2.61, "electronic_permittivity": 6.8, "refractive_index_at_589_nm": 2.83, "refractive_index_at_589_nm_by_polarisation": {"along a": 2.8, "along b": 2.82, "along c": 2.85}, "birefringence_at_long_wavelengths": 0.039, "birefringence_at_589_nm": 0.048, "abbe_number": null, "onset_of_direct_absorption_at_1_per_μm_eV": 2.41, "onset_above_band_gap_eV": 0.8, "onset_of_direct_absorption_at_10_per_μm_eV": 3.12, "direct_absorption_at_589_nm_per_μm": 0.79, "efficiency_of_an_ideal_solar_cell_0.5_μm_thick_by_direct_absorption_percent": 12.2}, "ground_state": {"method": "r²SCAN", "program": "our DFT code", "energy_above_hull_meV_per_atom": 1, "magnetic_order_without_4f_moments": "none"}, "notes_on_the_results": {"notes": ["Every transition is moved up by 0.42 eV, which makes the least direct gap 1.61 eV, as in HSE06. That is also its band gap.", "The transition across r²SCAN's least direct gap, at Γ, is forbidden or nearly so: its Kane energy 2|p|²/m is under 0.01 eV. The first transition at that point whose mean Kane energy is 1 eV or more lies 1.67 eV higher.", "Direct absorption that is under 1 per μm, but can still matter in a thick piece, begins at the least direct gap of 1.61 eV.", "Some polarisation reaches 1 per μm at 2.02 eV, and at 2.61 eV all of them do, a spread of 0.60 eV. By axis, it is first reached at 2.40 eV along a, 2.61 eV along b and 2.02 eV along c. In between, the strongest absorption falls back to 1.3 per μm, at 2.25 eV.", "Up to 9 eV, the mean ε₂, smoothed by 0.1 eV, has a peak of 11 at 6.3 eV.", "Light of 589 nm lies above the direct gap, so the index there is the real part of a complex one, which we haven't tested and which can change fast with the wavelength. The mean index rises by 0.1864 from 656 to 486 nm, for an Abbe number of 9.8, which doesn't count, since the crystal absorbs at or near those wavelengths.", "Sunlight (AM1.5G) offers 25.2 mA/cm² above the band gap of 1.61 eV, of which a film 500 nm thick on a mirror, with no reflection at its front, absorbs 10.3. With only the radiative loss of a perfect absorber with that gap, a film's efficiency would be 12.2%."]}, "run_times": {"this_property": ["Our DFT code, HSE06 single point with band energies (20 atoms, 32 k-points, bands at 4 k-points): 4.1 min on 32 vCPUs (Intel Xeon).", "Our DFT code, r²SCAN single point with independent-particle optics (20 atoms, 36 k-points, 18-point k-mesh for the optics, 235 bands, k·p interpolation between the k-points): 3.7 min on 4 vCPUs (Intel Xeon).", "Our DFT code, r²SCAN single point with independent-particle optics (20 atoms, 36 k-points, 1 k-point for the optics, 98 empty bands): 45 s on 4 vCPUs (Intel Xeon).", "Together these used 2.5 vCPU-hours."]}}